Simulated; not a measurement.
{"formula": "Ga2ZrF6", "space_group": "C2/m", "property": "spin–orbit splittings at the band edges", "method": {"name": "r²SCAN with spin–orbit coupling", "program": "dft", "known_error": "In our tests on 11 semiconductors with no atom heavier than tellurium, r²SCAN's split-off energies were typically 5% under the measured ones (in Carrier and Wei, arXiv:cond-mat/0403409), while its gaps are usually too narrow, and its spin splittings have had only one test against measurement (Sakano et al., arXiv:1205.3005)."}, "notes": ["The bands, and so the gap, were made self-consistent with spin–orbit coupling, with no atom moved.", "The crystal has an inversion, which with time reversal keeps every level twofold, so no band's spins are split.", "Coordinates of k are in the reciprocal axes of the conventional cell.", "The remaining notes are on the crystal's structure and ground state.", "The gap of a halide in r²SCAN+rVV10 is typically 25 to 35% too narrow, by our tests."], "structure": {"cell": {"a": 9.456, "b": 5.629, "c": 5.795, "beta": 89.65}, "sites": [["Ga", "4i", 0.342, 0, 0.4289], ["Zr", "2a", 0, 0, 0], ["F", "4i", 0.135, 0, 0.2667], ["F", "8j", 0.1139, 0.2543, 0.8385]], "relaxed_in": "r²SCAN+rVV10", "starting_structure": "a calculated one from the Alexandria database"}, "values": {"r²SCAN_gap_without_the_coupling_eV": 2.31, "r²SCAN_gap_with_the_coupling_eV": 2.3, "valence_top_at": "Γ", "conduction_bottom_at": "near k = (0, 0.58, 0)", "valence_spin_splitting_meV": 0, "valence_spin_splitting_coefficient_α_eV_Å": 0, "conduction_spin_splitting_meV": 0, "conduction_spin_splitting_coefficient_α_eV_Å": 0}, "ground_state": {"method": "r²SCAN+rVV10", "program": "dft", "energy_above_hull_meV_per_atom": 177, "magnetic_order": "none"}, "notes_on_the_results": {"notes": ["Without the coupling, neither edge is a threefold level that lies clear of the other bands, so no split-off energy is given."]}, "run_times": {"this_property": ["r²SCAN single point, 2 runs (9 atoms): 7 s (60 k-points) and 11 s (240 k-points) on 4 vCPUs (AMD EPYC).", "r²SCAN single point with band energies, 3 runs (9 atoms, 60 k-points): from 6 s (bands at 15 k-points) to 15 s (bands at 129 k-points) on 4 vCPUs, summing to 31 s.", "r²SCAN+SOC single point with band energies (9 atoms, 60 k-points, with a search for the band edges over many further k-points): 9 s on 16 vCPUs (AMD EPYC).", "Together these used 5.7 vCPU-minutes."]}}